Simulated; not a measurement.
{"formula": "Sr6Ni5O15", "space_group": "R32", "property": "vacancy", "of": {"defect": "Sr vacancy", "site": ["Sr", "9e", 0.6648, 0, 0.5], "charge": 0}, "method": {"name": "r²SCAN+U (U = 2.4 eV on Ni) supercell, relaxed in a fixed cell", "program": "dft", "known_error": ""}, "notes": ["It is in a ferromagnetic supercell of 104 atoms that repeats every 11.7 Å.", "In the compound the chemical potential of Sr is at most its element's, and wherever it is lower, the vacancy costs less by as much.", "Only the neutral defect was calculated, though in a crystal with a gap a charged one may cost less.", "An element's sites are numbered in the order in which the structure lists them.", "The remaining notes are on the crystal's structure and ground state.", "In our tests on oxides of divalent Mn or Ni, the gap in r²SCAN with a U was mostly too narrow, by up to 1.8 eV.", "r²SCAN+U can choose the wrong magnetic order, or give one to a crystal that really has none."], "caution": "Some of these results are doubtful; see the notes after them.", "structure": {"cell": {"a": 9.435, "c": 12.535}, "sites": [["Sr", "9d", 0.3534, 0, 0], ["Sr", "9e", 0.6648, 0, 0.5], ["Ni", "3a", 0, 0, 0], ["Ni", "6c", 0, 0, 0.2091], ["Ni", "6c", 0, 0, 0.4046], ["O", "9e", 0.1507, 0, 0.5], ["O", "18f", 0.0101, 0.8508, 0.6872], ["O", "18f", 0.0193, 0.1643, 0.1232]], "relaxed_in": "r²SCAN+U (U = 2.4 eV on Ni)", "starting_structure": "a guess, made by putting other elements into another crystal's structure, and relaxing or resizing it with learned potentials"}, "values": {"formation_energy_with_its_atom_put_in_its_element_eV": 7.17, "element_as": "fcc Sr (space group Fm-3m, ferromagnetic in r²SCAN, unlike the real metal; the moments lower that metal by about 8 meV per Sr atom)", "change_of_net_moment_muB": -2.0}, "ground_state": {"method": "r²SCAN+U", "program": "dft", "energy_above_hull_meV_per_atom": 9, "magnetic_order": "ferromagnetic", "kind_of_order_is_decided_in_this_method": false}, "notes_on_the_results": {"notes": ["Those differ slightly, which adds to the error of any difference between the runs, and can by itself fail a check.", "Of the sites that DFT relaxed, the cheapest is Sr2.", "Relaxing moves the nearest atoms: 10 O by between 0.02 Å inwards and 0.50 Å outwards. The distances that shorten by 0.4 Å or more, to under 3.6 Å, are 2 O–Sr from 3.08 to 2.59 Å, 2 O–O from 3.89 to 3.44 Å and 2 O–O from 4.09 to 3.48 Å.", "The crystal's gap in r²SCAN+U is 1.18 eV, and the vacancy leaves no level deep in it, and no free electrons or holes. Its empty levels lie down to about 0.1 eV under the conduction band, and its filled levels lie up to about 0.1 eV above the valence band.", "If Sr's charge in the crystal is +2, as was assumed, its vacancy leaves two holes. A U can hold them on single atoms, so relaxations were started with them on chosen atoms, and with none chosen. In the lowest, they go mainly to 2 Ni at 3.8 Å from the empty site. The moment within those atoms' spheres is 0.9 μB, against 1.7 in the crystal. Every start ended in that state. No start put a lone hole on a single anion. Other placements may be lower.", "A learned potential (PET-OMat) gave DFT its first guess. It also pushed the atoms around this vacancy to look for other minima, and the lowest that it reached in that way led DFT to a higher form. Two further starting structures for DFT, on one of the sites, had a new bond between two of the vacancy's anions. Those gave no clearly lower form. Also relaxed: Sr2 from a pushed guess, 0.25 eV higher (its largest move is O's 1.65 Å and its shortest new contact is O–O at 1.41 Å); Sr2 from a starting structure with bonded anions, 0.80 eV higher (its largest move is O's 1.70 Å and its shortest new contact is O–O at 1.42 Å); Sr2 from a starting structure with bonded anions, 2.56 eV higher (its largest move is O's 0.80 Å and its shortest new contact is O–O at 1.49 Å). A further site was relaxed only with that potential, which can't rule out Sr1.", "The remaining notes are on the crystal's structure and ground state.", "The magnetic order is undecided, since the lowest states are too close to rank with confidence.", "The gap depends on the order: in r²SCAN+U and on the same k-points, another state, with opposed spins and no net moment, has a gap that is 0.07 eV wider."]}, "run_times": {"this_property": ["The learned potential PET-OMat, relaxations of a supercell with a vacancy (103 atoms, 2 defect positions): 2.8 min on 16 vCPUs (AMD EPYC).", "r²SCAN+U relaxation in a fixed cell (103 atoms, 4 k-points, spin-polarised, 12 steps): 64 min on 16 vCPUs (Intel Xeon).", "r²SCAN+U relaxation in a fixed cell, 13 runs (4 k-points, spin-polarised): from 2.5 min (104 atoms, 10 steps) to 15 min (103 atoms, 24 steps) on 16 vCPUs (Intel Xeon), summing to 88 min.", "r²SCAN+U single point (26 atoms, 16 k-points, spin-polarised): 23 s on 4 vCPUs (Intel Xeon).", "r²SCAN+U single point, 2 runs (spin-polarised): 24 s (26 atoms, 108 k-points) and 6.4 min (103 atoms, 3×3×3 k-mesh) on 16 vCPUs (Intel Xeon).", "Together these used 43 vCPU-hours.", "Its runs, timed or not, include those on the perfect crystal, but not any shared ones behind its element's energy."]}}